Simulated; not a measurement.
{"formula": "K2Re3S6", "space_group": "C2/c", "property": "band gap", "method": {"name": "HSE06, without phonons or spin–orbit coupling, but for the values that name the coupling", "program": "dft", "known_error": "In our tests on 150 semiconductors to which it gave 1 to 4 eV, HSE06 missed the measured gap by 0.3 eV on average, and was up to about 1 eV too narrow in ionic ones."}, "notes": ["The change that spin–orbit coupling makes to the gap is from HSE06 made self-consistent with it.", "In our tests on 16 gaps under 4 eV, HSE06 with the coupling was 0.2 eV narrower than measured on average, and it can be 1 eV narrower in an ionic crystal.", "Coordinates of k are in the reciprocal axes of the conventional cell."], "structure": {"cell": {"a": 16.571, "b": 9.787, "c": 11.909, "beta": 91.47}, "sites": [["K", "4e", 0, 0.1084, 0.25], ["K", "4e", 0, 0.7141, 0.25], ["K", "8f", 0.116, 0.2578, 0.0189], ["Re", "8f", 0.1565, 0.3474, 0.475], ["Re", "8f", 0.2074, 0.1751, 0.6287], ["Re", "8f", 0.2078, 0.1067, 0.4151], ["S", "8f", 0.0299, 0.4705, 0.4259], ["S", "8f", 0.0836, 0.1385, 0.5182], ["S", "8f", 0.1475, 0.083, 0.8021], ["S", "8f", 0.1637, 0.4046, 0.6705], ["S", "8f", 0.1642, 0.2787, 0.2815], ["S", "8f", 0.2426, 0.4598, 0.9348]], "relaxed_in": "r²SCAN", "starting_structure": "a measured one from the Crystallography Open Database"}, "values": {"band_gap_eV": 2.28, "gap_type": "direct", "valence_top_at": "zone-boundary point k = (1, 0, 0)", "conduction_bottom_at": "zone-boundary point k = (1, 0, 0)", "least_direct_gap_eV": 2.28, "band_gap_with_spin_orbit_eV": 2.22, "least_direct_gap_with_spin_orbit_eV": 2.22}, "ground_state": {"method": "r²SCAN", "program": "dft", "energy_above_hull_meV_per_atom": 0, "band_gap_eV": 1.69, "band_gap_with_spin_orbit_eV": 1.64, "magnetic_order": "none"}, "run_times": {"this_property": ["HSE06 single point with band energies, 2 runs (44 atoms): 26 s (6 k-points, bands at 1 k-point) and 38 s (9 k-points, bands at 5 k-points) on 32 vCPUs (AMD EPYC).", "HSE06+SOC single point with band energies (44 atoms, 6 k-points, bands at 1 k-point): 3.5 min on 32 vCPUs (AMD EPYC).", "Together these used 2.4 vCPU-hours."]}}